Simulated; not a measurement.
{"formula": "Na8GeAs4", "space_group": "Fd-3m", "property": "point defect", "of": {"defect": "Na vacancy", "site": ["Na", "16c", 0, 0, 0]}, "method": {"name": "HSE06 supercell at one k-point, with the atoms held where r²SCAN left them after a search in PBEsol, and corrected for its size", "program": "VASP 6.6.1, with our DFT code for the band gap and the permittivities, and pydefect 0.10.1 for the correction", "known_error": "This sort of defect wasn't checked systematically, but donors' levels deeper than 0.1 eV were 0.3 eV from measured ones on average, and anion vacancies' 0.5 eV; it binds localised holes less deeply than our study in r²SCAN, by up to 2 eV in the widest gaps."}, "caution": "Some of these results are doubtful; see the notes after them.", "values": {"host_band_gap_eV": 0.71}, "structure": {"origin_choice": 2, "cell": {"a": 13.732}, "sites": [["Na", "16c", 0, 0, 0], ["Na", "48f", 0.3986, 0.125, 0.125], ["Ge", "8a", 0.125, 0.125, 0.125], ["As", "32e", 0.2304, 0.2304, 0.2304]], "relaxed_in": "r²SCAN", "starting_structure": "a guess, made by putting other elements into another crystal's structure, and relaxing or resizing it with learned potentials"}, "ground_state": {"method": "r²SCAN", "program": "our DFT code", "energy_above_hull_meV_per_atom": 0, "magnetic_order": "none"}, "notes_on_the_results": {"notes": ["Charges from +3 to −1 were calculated, in a supercell of 52 atoms whose images lie 9.7 Å apart. There, at one mean-value k-point, away from Γ, VASP relaxed 17 defect structures with PBEsol, and then, with r²SCAN, the best at each charge that the defect held. A relaxation stops, often at its first step in the second functional, once it is predicted to gain under 4 meV more in the first or 8 meV in the second, and that gain is counted. One that runs out of steps may have up to 50 meV left. The size correction (after Kumagai and Oba) uses a static permittivity of 10.3, from our DFT code's perturbation theory with r²SCAN. That functional gives this crystal a direct gap of only 0.44 eV, so the permittivity is a rough one, from a coarse k-mesh that avoids the points of high symmetry. Of two sites it is on the one that is lowest at a charge of −1, by 0.40 eV in PBEsol. Its other charges were started only there, and on another site its levels may differ.", "VASP then ran HSE06 on five of the defect's structures and on the perfect cell, with the atoms held. Those are the states that were stable in r²SCAN or might become so, and the hybrid hasn't tested any other charge. The valence-band top is the perfect cell's highest level, moved by r²SCAN's step from its k-point to the true top, and the gap of 0.7 eV is HSE06's by our DFT code.", "As the Fermi level rises through the gap, the defect's charge seems to go from +3 to +1, then −1. (+3/+1) isn't settled, and came out 0.25 eV above the valence-band top and 0.45 eV below the conduction-band bottom. It takes more than one electron at once (negative U), and there the charge +2 lies 0.26 eV higher by a hydrogen-like estimate. (+1/−1) isn't settled: at a charge of 0, the study in r²SCAN, with self-interaction taken out, traps its hole, and the hybrid binds it less than that study does, and by under 0.6 eV if at all, on a structure from that study. Whatever that state's energy, the charges +1 and −1 cross 0.28 eV above the valence-band top and 0.43 eV below the conduction-band bottom, so the acceptor level is at least that deep. The charge of +1 may not be stable at all, since the state at a charge of 0 may lie lower.", "Counting from the valence-band top, the study from r²SCAN's energies, in the same gap, has (+3/0) at 0.09 eV; (0/−1) at 0.38 eV. That study's energy at a charge of 0 isn't plain r²SCAN's, whose self-interaction tends to spread a carrier. The trapped hole's energy is taken from its orbital, as calculated in the same structure without that carrier.", "At a charge of −1, its 2 nearest Ge (at first 2.97 Å away) move about 0.1 Å inwards, its 6 nearest Na (at first 3.17 Å away) move about 0.2 Å inwards, and its 6 nearest As (at first 3.19 Å away) move about 0.05 Å outwards. At a charge of +1, its 2 nearest Ge (at first 2.97 Å away) move by 0.1 to 0.4 Å inwards, its 6 nearest Na (at first 3.17 Å away) move by up to 0.3 Å inwards, and its 6 nearest As (at first 3.19 Å away) move by up to 0.3 Å outwards, and two As have formed a bond of 2.68 Å. At a charge of +3, its 2 nearest Ge (at first 2.97 Å away) move about 0.4 Å inwards, its 6 nearest Na (at first 3.17 Å away) move by up to 0.2 Å outwards and 0.2 Å inwards, and its 6 nearest As (at first 3.19 Å away) move by up to 0.3 Å outwards, and 4 atoms have between them formed 2 As–As bonds of 2.65 Å.", "With self-interaction taken out, the study in r²SCAN traps a hole 0.38 eV from the valence-band top, at a charge of 0. Methods can differ by half an eV or more on such a carrier, even on one structure.", "That near the valence-band top, and at so high a charge, (+3/+1) may not lie in the gap at all, given the error of the correction for the cell's size.", "These further numbers aren't settled. A state at a charge of 0 isn't counted, since a carrier is bound less than in r²SCAN with its self-interaction taken out. If it is counted, then by HSE06's own states, at +3, +1, 0 and −1, the metastable (0/−1) lies 0.26 eV above the valence-band top. The energy of so spread a hole depends on the cell. At its one k-point, the perfect crystal's highest filled level lies 0.04 eV below the valence-band top, and the hole gains up to 0.10 eV by exchange with itself.", "The remaining notes are on the crystal's structure and ground state.", "In r²SCAN, a gap as narrow as this crystal's is often half the real one, or less."]}, "run_times": {"this_property": ["Our DFT code, r²SCAN single point (26 atoms, 16 k-points): 12 s on 4 vCPUs (Intel Xeon).", "Our DFT code, HSE06 single point with band energies (26 atoms, 3×3×3 k-mesh, bands at 1 k-point): 44 s on 32 vCPUs (AMD EPYC).", "Our DFT code, r²SCAN single point with band energies (26 atoms, 3×3×3 k-mesh, bands at 4 k-points): 25 s on 4 vCPUs (Intel Xeon).", "Our DFT code, r²SCAN DFPT permittivity and Born charges with their ground state (26 atoms, 16 k-points): 5.1 min on 16 vCPUs (AMD EPYC).", "Our DFT code, r²SCAN DFPT Γ-point phonons with their ground state (26 atoms, 16 k-points): 27 min on 16 vCPUs (Intel Xeon).", "pydefect, finite-size charge corrections, 26 runs: 1 to 5 s each on 4 vCPUs (AMD EPYC), summing to 64 s.", "Its runs, timed or not, include those on the perfect crystal, and the semilocal search for the defect's structures."]}}